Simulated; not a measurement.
{"formula": "CaLaMgAl", "space_group": "F-43m", "property": "Bader charges", "method": {"name": "r²SCAN, with Bader's analysis of the density", "program": "our DFT code", "known_error": "In our tests on over 100 crystals, our DFT code's and VASP's mean charges of an element differed by 0.01 e in the median, and by about 0.3 e at most, in perchlorates, where our DFT code's match a calculation with all the electrons."}, "notes": ["A Bader charge is not an oxidation state: in a salt it's usually smaller, and in an alloy it also counts how the atoms share the space.", "Our own script averages the atoms' charges, and gives any maximum of the density on a bond between two like atoms of a non-metal or metalloid to those atoms.", "Electrons between the atoms, as in an electride, count as an atom's unless the density has a maximum there."], "structure": {"cell": {"a": 7.699}, "sites": [["Ca", "4a", 0, 0, 0], ["La", "4b", 0.5, 0.5, 0.5], ["Mg", "4c", 0.25, 0.25, 0.25], ["Al", "4d", 0.75, 0.75, 0.75]], "relaxed_in": "r²SCAN", "starting_structure": "a calculated one from the Alexandria database"}, "values": {"mean_charges_e": {"Ca": 1.27, "La": 0.88, "Mg": -0.22, "Al": -1.93}, "mean_basin_volumes_Å3": {"Ca": 15.9, "La": 29.7, "Mg": 26.1, "Al": 42.4}}, "ground_state": {"method": "r²SCAN", "program": "our DFT code", "energy_above_hull_meV_per_atom": 45, "magnetic_order": "none"}, "run_times": {"this_property": ["Our DFT code, r²SCAN single point with Bader charges (4 atoms, 12×12×12 k-mesh): 6 s on 4 vCPUs (AMD EPYC)."]}}